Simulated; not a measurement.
{"material": "amorphous Zn₇₅Sn₂₀In₅ oxide", "nominal_atomic_percent": {"In": 2.25, "O": 55.06, "Sn": 8.99, "Zn": 33.71}, "how_its_cells_were_made": "The learned potential PET-MAD-S 1.6 cooled 6 melts of about 99 atoms (starting temperature 3200 to 3600 K) at 71 to 230 K/ps, with its pressure corrected to DFT's, to 45% of their starting temperature, and then to 300 K in a few ps. VASP, in r²SCAN+rVV10 without spin, then relaxed each glass's atoms and volume at 0 K. Springs kept the hot anions from pairing. So fast a quench leaves more disorder than a real glass has, and the composition may really crystallise or unmix.", "cell": "Number 2 of 6. One cell's values scatter about the glass's.", "atoms_in_the_cell": {"In": 2, "O": 54, "Sn": 9, "Zn": 33}, "structure": {"method": "A learned potential's quench, last relaxed in r²SCAN+rVV10 by our DFT code.", "cubic_cell_side_angstrom": 10.686, "positions_angstrom": {"In": [[7.21, 6.64, 9.6], [4.6, 0.76, 7.76]], "O": [[1.89, 5.9, 5.88], [7.88, 5.03, 8.44], [7.66, 0.7, 3.89], [4.21, 4.27, 4.54], [5.86, 7.88, 8.62], [4.92, 7.22, 5.27], [2.64, 2.76, 6.87], [7.89, 8.01, 6.79], [9.42, 9.61, 2.1], [7.95, 4.0, 3.46], [8.89, 0.8, 10.47], [9.31, 6.11, 5.43], [6.22, 2.76, 9.08], [1.51, 10.19, 2.01], [0.23, 3.98, 4.77], [7.82, 3.05, 0.96], [3.43, 9.6, 7.22], [6.76, 5.01, 5.62], [1.05, 1.72, 10.49], [10.43, 6.57, 8.51], [5.52, 5.46, 10.27], [10.15, 4.44, 0.21], [10.08, 2.17, 2.44], [1.92, 3.63, 1.92], [7.57, 6.26, 1.03], [3.83, 0.9, 1.33], [2.7, 9.14, 4.34], [2.51, 1.67, 4.04], [0.67, 9.58, 9.53], [4.87, 4.76, 7.54], [0.57, 3.88, 8.19], [0.62, 8.53, 6.82], [0.84, 7.34, 0.69], [5.96, 0.01, 9.23], [4.95, 10.37, 3.92], [8.39, 8.48, 9.64], [5.29, 4.28, 2.01], [0.4, 0.97, 7.58], [5.44, 2.13, 6.3], [2.95, 0.74, 8.98], [3.12, 6.71, 8.36], [10.17, 10.68, 4.79], [5.95, 10.09, 6.52], [6.45, 9.65, 1.15], [2.91, 5.71, 0.34], [4.52, 7.58, 2.18], [3.48, 9.13, 10.44], [7.34, 8.16, 3.88], [10.26, 5.53, 2.56], [8.4, 0.19, 7.81], [2.12, 6.03, 3.06], [0.13, 7.94, 3.95], [3.16, 3.33, 9.7], [8.32, 2.82, 6.51]], "Sn": [[0.43, 6.04, 4.37], [7.09, 9.37, 8.07], [8.65, 4.75, 1.69], [3.17, 0.06, 3.07], [6.64, 3.73, 7.34], [1.09, 5.37, 1.18], [1.69, 2.26, 8.59], [7.0, 6.96, 5.38], [3.84, 5.11, 9.26]], "Zn": [[0.87, 9.32, 5.09], [9.46, 1.1, 6.33], [8.9, 4.16, 5.25], [3.46, 4.49, 2.77], [8.07, 2.06, 2.72], [5.93, 8.99, 2.81], [3.71, 2.56, 5.33], [2.77, 2.38, 0.67], [6.1, 3.62, 0.2], [3.36, 7.39, 3.73], [6.05, 4.19, 3.86], [3.97, 5.61, 6.03], [0.97, 2.76, 3.45], [1.97, 10.47, 10.68], [10.01, 2.27, 0.47], [8.23, 9.75, 0.6], [3.05, 7.6, 0.72], [4.38, 9.16, 5.59], [5.59, 6.17, 1.47], [10.55, 0.36, 2.81], [8.62, 9.64, 3.93], [9.74, 4.76, 8.85], [4.97, 10.33, 0.24], [10.4, 7.96, 9.82], [1.6, 9.99, 7.77], [4.0, 8.43, 8.68], [7.45, 1.36, 9.39], [1.45, 6.9, 7.55], [0.28, 8.45, 2.12], [1.28, 4.04, 6.4], [9.69, 7.41, 6.89], [9.98, 0.12, 9.01], [6.31, 0.75, 5.14]]}}, "density": {"method": "The volume that VASP's r²SCAN+rVV10 gave after the learned potential's quench.", "known_error": "It was 4% from the measured density (root mean square) in 45 oxide glasses and dense films.", "g_per_cm3": 5.88}, "thermal_conductivity": {"method": "Calculated by the harmonic theory of Allen and Feldman, in r²SCAN+rVV10 without spin, by our plane-wave PAW DFT code. That relaxed the cell's atoms again at its volume, to 0.003 eV/Å, and found its force constants by perturbation theory, at 500 eV and Γ. They were interpolated to 4×4×4 wavevectors, with the long-ranged forces of the Born charges. A mode's diffusivity sums its couplings to the others by the heat flux, and we gave that sum's delta function a Gaussian's standard deviation of 0.96 meV, which is four spacings of the lower half of the modes. The modes have Bose–Einstein statistics, and the structure is frozen at every temperature. Anharmonicity, the long free paths of sound waves, any electrons' heat and a film's interfaces are left out.", "known_error": "It usually reads low, and it failed its check on films. For about 55 bulk oxide glasses at room temperature, it gave a median 0.8 of the measured value, and 0.65 to 1.1 for eight in ten. About a quarter of those were measured as diffusivities, which we multiplied by our own heat capacities. For 19 oxide and nitride films the median was 0.8 too, but that range was 0.5 to 1.6, and it predicted the changes between one laboratory's films no better than assuming none. In–Zn and In–Ga–Zn oxides read 0.45 to 0.75, and no oxide of Hf or Zr could be checked. Other temperatures are nearly unchecked, and the cold values can be much lower still, as Si₃N₄'s was at 100 K.", "cautions": ["Some of these results are doubtful; see the notes after them."], "at_300_k_w_per_m_k": 0.778, "along_x_y_and_z_at_300_k_w_per_m_k": [0.841, 0.707, 0.785], "by_temperature_w_per_m_k": {"100 K": 0.471, "150 K": 0.599, "200 K": 0.683, "250 K": 0.739, "300 K": 0.778, "400 K": 0.823, "500 K": 0.848, "600 K": 0.862}, "notes_on_the_results": {"cautions": ["In this cell, the Bragg reflections are near or over our limit for a glass, so there may be some crystalline order."]}}, "dielectric_response": {"method": "Perturbation theory in r²SCAN+rVV10 by our DFT code, on a shifted 2×2×2 mesh, with the ions' part from the harmonic modes at Γ. One soft mode can dominate that part in a cell.", "known_error": "These weren't themselves checked against measurements. In 356 oxide cells both constants were a median 2% above those of a method in VASP, whose static constant erred by about 25% against measured oxides. That one was 1.6 to 1.8 times too high for five of nine films with much La or Zr, and only 0.4 to 0.6 of the four highest measured constants, those of Nb₂O₅, SrTa₂O₆, LaLuO₃ and a bismuth borate.", "electronic_dielectric_constant": 4.37, "static_dielectric_constant": 16.7, "mean_born_charges_e": {"In": 3.22, "O": -2.06, "Sn": 3.88, "Zn": 2.12}}, "notes_on_the_results": {"remarks": ["1 of the 6 melts showed Bragg peaks at first, and ended amorphous only when cooled again, faster."]}, "run_times": ["r²SCAN+rVV10 relaxation, perturbation theory with a field and Allen–Feldman sums in our DFT code (98 atoms): 557 s on 16 vCPUs (AMD EPYC)."]}